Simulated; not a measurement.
{"formula": "Ni3Ge2", "space_group": "R-3m", "property": "electric field gradients and quadrupole couplings", "method": {"name": "r²SCAN", "program": "our DFT code", "known_error": "In our tests on 74 crystals, 83 quadrupole couplings of various elements lay typically 10% from the measured ones, and within 25% four times in five, though small ones can be far off."}, "notes": ["The gradients are for atoms at rest. Vzz is the tensor's principal value of largest size. A coupling is the size of eQVzz/h, for the isotope's tabulated quadrupole moment Q (Stone, IAEA, INDC(NDS)-0833, 2021). A site's number counts its element's sites in the structure's order.", "The gradient at Ni is less sure than the known error says. In our repeats of gradients over 0.3 × 10²¹ V/m² that passed our other checks, our DFT code's and VASP's sizes differed by over a quarter at 17 of 48 sites of Ni and 12 of 44 of Ir, against 4% of all others."], "caution": "Some of these results are doubtful; see the notes after them.", "structure": {"cell": {"a": 4.936, "c": 18.414}, "sites": [["Ni", "18h", 0.1642, 0.8358, 0.4379], ["Ge", "6c", 0, 0, 0.1205], ["Ge", "6c", 0, 0, 0.331]], "relaxed_in": "r²SCAN", "starting_structure": "a calculated one from the Open Quantum Materials Database"}, "values": {"sites": {"Ni": {"Vzz_1e21_V_per_m2": -3.8, "asymmetry": 0.21, "isotope": "61Ni", "quadrupole_coupling_size_MHz": 14.9, "highest_NQR_line_MHz": 7.5}, "Ge1": {"Vzz_1e21_V_per_m2": 6.29, "asymmetry": 0.0, "Vzz_axis": "along c", "isotope": "73Ge", "quadrupole_coupling_size_MHz": 29.8, "highest_NQR_line_MHz": 4.97}, "Ge2": {"Vzz_1e21_V_per_m2": -17.2, "asymmetry": 0.0, "Vzz_axis": "along c", "isotope": "73Ge", "quadrupole_coupling_size_MHz": 81.3, "highest_NQR_line_MHz": 13.5}}}, "ground_state": {"method": "r²SCAN", "program": "our DFT code", "energy_above_hull_meV_per_atom": 6, "magnetic_order": "none"}, "notes_on_the_results": {"notes": ["By Löwdin's projections, Ge1's p orbital along the axis of Vzz holds 0.91 electrons, and the two across it 1.05 each on average; Ge2's p orbital along the axis of Vzz holds 1.20 electrons, and the two across it 0.87 each on average. These counts move charge from anions to cations, so they compare only between sites with like neighbours, and to about 0.03 electron. In our tests such counts followed large changes of a gradient, but not always those of about 10%.", "At Ni, a coarser mesh of k-points may change the gradient by up to a quarter, or by 0.04 × 10²¹ V/m² where it is small.", "The remaining notes are on the crystal's structure and ground state.", "The crystal lies 6 meV per atom above another structure of this formula, one built by analogy with a form of Ni₃Sn₂, in space group Pnma."]}, "run_times": {"this_property": ["Our DFT code, r²SCAN single point with electric field gradients, 2 runs (10 atoms): 12 s (1,600 k-points) and 17 s (4,000 k-points) on 16 vCPUs (AMD EPYC).", "Our DFT code, r²SCAN single point (10 atoms, 700 k-points): 25 s on 4 vCPUs (AMD EPYC).", "Together these used 9.4 vCPU-minutes."]}}